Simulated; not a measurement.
{"formula": "NaSr4B3N6", "space_group": "Im-3m", "property": "spin–orbit splittings at the band edges", "method": {"name": "r²SCAN with spin–orbit coupling", "program": "dft", "known_error": "In our tests on 11 semiconductors with no atom heavier than tellurium, r²SCAN's split-off energies were typically 5% under the measured ones (in Carrier and Wei, arXiv:cond-mat/0403409), while its gaps are usually too narrow, and its spin splittings have had only one test against measurement (Sakano et al., arXiv:1205.3005)."}, "notes": ["The bands, and so the gap, were made self-consistent with spin–orbit coupling, with no atom moved.", "The crystal has an inversion, which with time reversal keeps every level twofold, so no band's spins are split.", "The remaining notes are on the crystal's structure and ground state.", "The gap in r²SCAN is typically 20 to 30% too narrow, by our tests."], "structure": {"cell": {"a": 7.536}, "sites": [["Na", "2a", 0, 0, 0], ["Sr", "8c", 0.25, 0.25, 0.25], ["B", "6b", 0, 0.5, 0.5], ["N", "12e", 0.3222, 0, 0]], "relaxed_in": "r²SCAN", "starting_structure": "a measured one from the Crystallography Open Database"}, "values": {"r²SCAN_gap_without_the_coupling_eV": 2.48, "r²SCAN_gap_with_the_coupling_eV": 2.48, "valence_top_at": "H", "conduction_bottom_at": "Γ", "valence_split_off_energy_eV": 0.028, "valence_spin_splitting_meV": 0, "valence_spin_splitting_coefficient_α_eV_Å": 0, "conduction_spin_splitting_meV": 0, "conduction_spin_splitting_coefficient_α_eV_Å": 0}, "ground_state": {"method": "r²SCAN", "program": "dft", "energy_above_hull_meV_per_atom": 0, "magnetic_order": "none"}, "notes_on_the_results": {"notes": ["Without the coupling, the valence edge at H is a threefold level. With it, the edge there is fourfold, counting spins, and a twofold level lies 28 meV lower, which is the split-off energy.", "Without the coupling, the conduction edge isn't a threefold level that lies clear of the other bands, so it gets no split-off energy."]}, "run_times": {"this_property": ["r²SCAN+SOC single point with band energies (14 atoms, 4×4×4 k-mesh, with a search for the band edges over many further k-points): 9 s on 16 vCPUs (AMD EPYC)."]}}